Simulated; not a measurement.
{"formula": "MgPtAu2O4", "space_group": "P2/m", "property": "dielectric response", "method": {"name": "r²SCAN perturbation theory, at 0 K", "program": "dft", "known_error": "In our tests against measurements, in r²SCAN, electronic permittivities over 5, in transition metals' compounds, were typically 16% too high (12 crystals), and static ones under 20 in those compounds were 13% off (10, mostly measured at room temperature)."}, "notes": ["The indices and the reflectance, at normal incidence, hold well below the gap and above the vibrations, and the polarisability is by Clausius and Mossotti's relation. A single permittivity is a mean over directions, and the single index and the reflectance follow from the mean electronic permittivity. The principal indices are listed lowest first, and the birefringence is their spread.", "Tensors have x along a and y in the plane of a and b, and a Born tensor is that of the atom at its site's listed position, with a row for each direction of the field. An element's sites are numbered in the structure's order.", "The listed frequencies are harmonic, at Γ and transverse, with each degenerate set given once. Stability away from Γ wasn't calculated.", "The values leave out spin–orbit coupling."], "caution": "Some of these results are doubtful; see the notes after them.", "structure": {"cell": {"a": 5.358, "b": 3.121, "c": 6.373, "beta": 106.46}, "sites": [["Mg", "1a", 0, 0, 0], ["Pt", "1e", 0.5, 0.5, 0], ["Au", "1f", 0, 0.5, 0.5], ["Au", "1g", 0.5, 0, 0.5], ["O", "2m", 0.3981, 0, 0.1625], ["O", "2n", 0.115, 0.5, 0.8354]], "relaxed_in": "r²SCAN", "starting_structure": "a calculated one, made by putting other elements into a structure from the Materials Project or the Crystallography Open Database and relaxing it with the learned potential PET-OMat"}, "values": {"static_permittivity": 13.0, "electronic_permittivity": 10.6, "ionic_permittivity": 2.32, "refractive_index": 3.26, "principal_refractive_indices": [2.97, 3.264, 3.522], "birefringence": 0.553, "reflectance_below_the_gap": 0.281, "electronic_polarisability_Å3_per_formula_unit": 18.6, "static_permittivity_tensor": [[13.3, 0, 0], [0, 14.9, 0], [0, 0, 10.6]], "electronic_permittivity_tensor": [[10.7, 0, -0.01], [0, 12.4, 0], [-0.01, 0, 8.82]], "born_charges_e": [{"site": "Mg", "mean": 2.15, "tensor": [[2.83, 0, -0.5], [0, 2.03, 0], [-0.32, 0, 1.59]]}, {"site": "Pt", "mean": 2.89, "tensor": [[2.68, 0, 0.74], [0, 4.94, 0], [0.55, 0, 1.06]]}, {"site": "Au1", "mean": 0.68, "tensor": [[-0.22, 0, 0.4], [0, 0.23, 0], [0.04, 0, 2.02]]}, {"site": "Au2", "mean": 1.2, "tensor": [[1.13, 0, -0.12], [0, 0.68, 0], [-0.34, 0, 1.8]]}, {"site": "O1", "mean": -1.71, "tensor": [[-1.08, 0, 0.09], [0, -2.86, 0], [0.71, 0, -1.18]]}, {"site": "O2", "mean": -1.76, "tensor": [[-2.13, 0, -0.34], [0, -1.08, 0], [-0.67, 0, -2.06]]}], "infrared_active_frequencies_cm-1": [70, 86, 97, 103, 129, 199, 226, 285, 377, 460, 494, 536, 573, 612, 649], "permittivity_that_each_adds": [0.0, 0.13, 0.02, 0.0, 0.04, 0.18, 0.02, 0.05, 0.19, 0.23, 0.02, 0.46, 0.57, 0.31, 0.1], "other_optical_frequencies_cm-1": [317, 391, 520, 540, 582, 618], "highest_polar_longitudinal_frequency_cm-1": 670}, "ground_state": {"method": "r²SCAN", "program": "dft", "energy_above_hull_meV_per_atom": 0, "magnetic_order": "none"}, "notes_on_the_results": {"notes": ["The k-mesh may be coarse for the vibrations. It wasn't refined further, since a small error in their forces would change the static permittivity by under 4%.", "The least direct gap is only 0.77 eV in r²SCAN, whose gaps are usually too narrow, so the electronic permittivity and the figures that grow with it may be too large. In our tests r²SCAN's ε∞ was 7% above measurement in GaAs, but 29% in Cu₂O, whose band edge has d states.", "Of the 2.32 that the ions add to the mean permittivity, 0.57 comes from the vibration at 573 cm⁻¹ (kinetic energy 89% O and 10% Pt), 0.46 from that at 536 cm⁻¹ (81% O and 11% Pt) and 0.31 from that at 612 cm⁻¹ (92% O). The lowest vibration that adds 0.1 or more is at 86 cm⁻¹ (92% Au), and adds 0.13. The polar vibrations' mean frequency, weighted by what each adds and taken over inverse squares, is 257 cm⁻¹.", "The lowest optical vibration's kinetic energy is 99% Au, and the highest one's 92% O.", "With so narrow a gap the electronic permittivity can be far off.", "The structure's symmetry forbids piezoelectricity.", "The remaining notes are on the crystal's structure and ground state.", "In r²SCAN, a gap as narrow as this crystal's is often half the real one, or less."]}, "run_times": {"this_property": ["r²SCAN DFPT Γ-point phonons, permittivity and Born charges with their ground state (8 atoms, 360 k-points, 1,782-point k-mesh for the density and further k-points of its own for the field's response): 6.3 min on 16 vCPUs (Intel Xeon)."]}}